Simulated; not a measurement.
{"formula": "NiCoMnTe3", "space_group": "P2_1/m", "property": "relaxed structure and formation energy", "method": {"name": "r²SCAN+rVV10", "program": "dft", "known_error": "On layered crystals in our tests, it missed measured formation enthalpies by 0.08 eV per atom and volumes by 1.9% on average. Its competing phases and elements may have used any of our builds. Put on one zero, their energies agreed within 0.13 meV per atom in nine of ten, but about one magnetic run in fifty ended in another state."}, "notes": ["A learned potential took the relaxation's first steps, and DFT finished it. No distortion of lower symmetry was looked for, except any that an order of spins or orbitals brings, so the crystal may be unstable against one.", "The values with spin–orbit coupling rest on a further run, with no atom moved and the spins started along c. All the others leave it out.", "The hull is built from a list of measured and predicted phases of these elements, in the same method. Most of those were relaxed by a learned potential and then loosely by DFT, which in a few left the potential's cell as it was.", "In our tests the cohesive energies of 22 transition metals missed by 0.4 eV per atom on average, and a compound carries its elements' errors in proportion.", "The states at the Fermi level are averaged over about 0.1 eV.", "A label such as Te1 counts that element's sites, in the structure's order.", "Our list of phases has no other structure of this formula, so none was compared.", "r²SCAN+rVV10 can give a metal moments that are too large, or that the real one lacks, and can choose the wrong order.", "r²SCAN puts the magnetic metals Cr, Fe and Co too low in energy beside many of their compounds, so this crystal's energy above the hull may be too high."], "caution": "Some of these results are doubtful; see the notes after them.", "structure": {"cell": {"a": 7.383, "b": 3.795, "c": 10.022, "beta": 106.11}, "sites": [["Ni", "2e", 0.0391, 0.25, 0.426], ["Co", "2e", 0.5915, 0.25, 0.0841], ["Mn", "2e", 0.2035, 0.25, 0.7013], ["Te", "2e", 0.5742, 0.25, 0.828], ["Te", "2e", 0.7346, 0.25, 0.5027], ["Te", "2e", 0.9489, 0.25, 0.1651]], "relaxed_in": "r²SCAN+rVV10", "before_relaxation": {"source": "a calculated one from the Open Quantum Materials Database", "space_group": "P2_1/m", "cell": {"a": 7.438, "b": 3.708, "c": 10.051, "beta": 107.02}, "sites": [["Ni", "2e", 0.0416, 0.25, 0.4279], ["Co", "2e", 0.5945, 0.25, 0.0866], ["Mn", "2e", 0.21, 0.25, 0.7041], ["Te", "2e", 0.574, 0.25, 0.8321], ["Te", "2e", 0.7237, 0.25, 0.488], ["Te", "2e", 0.9467, 0.25, 0.1687]]}}, "values": {"formation_energy_eV_per_atom": -0.24, "energy_above_hull_meV_per_atom": 78, "cohesive_energy_eV_per_atom": 3.72, "band_gap_eV": 0.0, "states_at_fermi_level_per_eV_per_atom": 0.38, "unenhanced_sommerfeld_coefficient_mJ_per_K2_per_mol_of_atoms": 0.9, "density_g_per_cm3": 6.84, "volume_Å3_per_atom": 22.48, "magnetic_order": "antiferromagnetic", "kind_of_order_is_decided_in_this_method": false, "net_moment_μB_per_formula_unit": 0.0, "formation_energy_with_spin_orbit_eV_per_atom": -0.235, "band_gap_with_spin_orbit_eV": 0.0, "states_at_fermi_level_with_spin_orbit_per_eV_per_atom": 0.39, "dimensions_of_bonding": 2, "is_polar": false, "nearest_neighbours_Å": {"Ni–Te": 2.5, "Co–Te": 2.53, "Ni–Mn": 2.68}, "neighbours": {"Ni": "4 Te (2 at 2.50, 1 at 2.51 and 1 at 2.57 Å), 2 Ni at 2.57 Å and 3 Mn (2 at 2.68 and 1 at 2.69 Å) [NiTe₄ tetrahedron, angles 99 to 119°]", "Co": "4 Te (1 at 2.53 and 3 at 2.54 Å), 2 Co at 2.65 Å and 2 Mn at 2.95 Å [CoTe₄ tetrahedron, angles 95 to 117°]", "Mn": "3 Ni (2 at 2.68 and 1 at 2.69 Å), 5 Te (1 at 2.68, 2 at 2.74 and 2 at 2.92 Å) and 2 Co at 2.95 Å [1 more Te at 3.48 Å]", "Te1": "3 Co (1 at 2.53 and 2 at 2.54 Å) and 1 Mn at 2.68 Å", "Te2": "3 Ni (2 at 2.50 and 1 at 2.57 Å) and 2 Mn at 2.92 Å", "Te3": "1 Ni at 2.51 Å, 1 Co at 2.54 Å and 2 Mn at 2.74 Å"}, "shortest_distances_of_other_pairs_Å": {"Mn–Mn": 3.79}, "lowest_mixture_of_other_formulas": [{"formula": "Ni2CoTe4", "space_group": "Imma", "share_of_atoms": 0.583, "formation_energy_eV_per_atom": -0.221, "structure_is_by_analogy": true}, {"formula": "MnTe", "space_group": "P4/nmm", "share_of_atoms": 0.333, "formation_energy_eV_per_atom": -0.568, "structure_is_from": "our own calculations"}, {"formula": "Co", "share_of_atoms": 0.083}], "energy_above_that_mixture_meV_per_atom": 78}, "notes_on_the_results": {"notes": ["Through its 4 Te, Ni shares edges with 2 Ni and 3 Mn, and corners with 2 Ni (Ni–Te–Ni 99°), 1 Co and 2 Mn. Through its 4 Te, Co shares edges with 2 Co and 2 Mn, and corners with 1 Ni, 2 Co (Co–Te–Co 96°) and 1 Mn. Through its 5 Te, Mn shares edges with 3 Ni, 2 Co and 2 Mn, and corners with 2 Ni and 1 Co.", "The strongest bonds, judged by their lengths, form layers, and the shortest contact between those is Te–Te at 3.76 Å.", "The formation energy is relative to ferromagnetic fcc Ni, ferromagnetic fcc Co (lower in r²SCAN+rVV10 than its usual form), antiferromagnetic δ-Mn (lower in r²SCAN+rVV10 than its usual form) and trigonal Te.", "The MnTe in the mixture lies 12 meV per atom below its usual form, which is in space group P6_3/mmc (COD 1537607).", "The magnetic order is undecided, since the lowest states are too close to rank with confidence."]}, "run_times": {"relaxation_and_ground_state": ["The learned potential PET-OMat, first guess at the structure, which DFT may not use (12 atoms): 9 s on 4 vCPUs (AMD EPYC).", "r²SCAN+rVV10 single point (12 atoms, 48 k-points, spin-polarised): 94 s on 4 vCPUs (AMD EPYC).", "r²SCAN+rVV10 single point (12 atoms, 120 k-points, spin-polarised, light settings): 46 s on 16 vCPUs (AMD EPYC).", "r²SCAN+rVV10 relaxation, 7 runs (spin-polarised): from 32 s (12 atoms, 336 k-points, 2 steps) to 76 s (24 atoms, 72 k-points, 8 steps) on 16 vCPUs (AMD EPYC), summing to 6.5 min.", "r²SCAN+rVV10 single point, 52 runs (spin-polarised, light settings): from 9 s (12 atoms, 120 k-points) to 42 s (24 atoms, 72 k-points) on 16 vCPUs, summing to 18 min.", "r²SCAN+rVV10 single point with band energies (24 atoms, 168 k-points, bands at 138 k-points, spin-polarised): 2.2 min on 16 vCPUs (AMD EPYC).", "r²SCAN+rVV10 single point with density of states (24 atoms, 42 k-points, 336-point k-mesh for the density of states, spin-polarised): 75 s on 16 vCPUs (AMD EPYC).", "r²SCAN+rVV10+SOC single point with density of states (24 atoms, 42 k-points, 336-point k-mesh for the density of states): 4.2 min on 16 vCPUs (AMD EPYC).", "Together these used 8.8 vCPU-hours."]}}